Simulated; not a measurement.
{"formula": "CPONCl2", "space_group": "P2_1/c", "property": "Bader charges", "method": {"name": "r²SCAN+rVV10, with Bader's analysis of the density", "program": "our DFT code", "known_error": "In our tests on over 100 crystals, our DFT code's and VASP's mean charges of an element differed by 0.01 e in the median, and by about 0.3 e at most, in perchlorates, where our DFT code's match a calculation with all the electrons."}, "notes": ["A Bader charge is not an oxidation state: in a salt it's usually smaller, and in an alloy it also counts how the atoms share the space.", "Our own script averages the atoms' charges, and gives any maximum of the density on a bond between two like atoms of a non-metal or metalloid to those atoms.", "The remaining notes are on the crystal's structure and ground state.", "In a crystal of molecules, the gap in r²SCAN+rVV10 was typically 35 to 45% narrower than by G₀W₀ in our tests."], "structure": {"cell": {"a": 10.678, "b": 6.124, "c": 7.569, "beta": 103.55}, "sites": [["C", "4e", 0.0854, 0.1333, 0.377], ["P", "4e", 0.2871, 0.0892, 0.9406], ["O", "4e", 0.004, 0.5362, 0.2023], ["N", "4e", 0.1767, 0.2259, 0.4715], ["Cl", "4e", 0.2496, 0.6529, 0.6144], ["Cl", "4e", 0.4471, 0.234, 0.106]], "relaxed_in": "r²SCAN+rVV10", "starting_structure": "a calculated one from the Materials Cloud three-dimensional crystals database, as copied in the data set Massive Atomic Diversity"}, "values": {"mean_charges_e": {"C": 2.16, "P": 1.85, "O": -1.2, "N": -1.73, "Cl": -0.55}, "mean_basin_volumes_Å3": {"C": 5.3, "P": 15.1, "O": 18.7, "N": 17.8, "Cl": 31.3}}, "ground_state": {"method": "r²SCAN+rVV10", "program": "our DFT code", "energy_above_hull_meV_per_atom": 266, "magnetic_order": "none"}, "run_times": {"this_property": ["Our DFT code, r²SCAN+rVV10 single point with Bader charges (24 atoms, 80 k-points): 16 s on 16 vCPUs (Intel Xeon)."]}}